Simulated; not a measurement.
{"formula": "RaCo2CmO5", "space_group": "P4/mmm", "property": "band gap", "method": {"name": "HSE06, without phonons or spin–orbit coupling", "program": "dft", "known_error": "In our tests HSE06 left no gap in two magnets that are measured to have one of about 1 eV or more."}, "notes": ["The calculation keeps the crystal's symmetry, so it could miss a gap that needs orbitals or charges to order, or atoms to pair.", "The remaining notes are on the crystal's structure and ground state.", "One compound that might be among its lowest competing phases, RaCo₄Cm₃O₁₂ (structure by analogy, space group Pm, with 20 atoms in its primitive cell), went uncalculated, so the energy above the hull may be too low.", "Nearly all the compounds of Cm and Ra from which the hull is built are copies of like elements' compounds, so a missing competing phase is likelier than usual.", "r²SCAN+U can choose the wrong magnetic order, or give one to a crystal that really has none."], "caution": "Some of these results are doubtful; see the notes after them.", "structure": {"cell": {"a": 3.952, "c": 7.686}, "sites": [["Ra", "1a", 0, 0, 0], ["Co", "2h", 0.5, 0.5, 0.2593], ["Cm", "1b", 0, 0, 0.5], ["O", "1c", 0.5, 0.5, 0], ["O", "4i", 0, 0.5, 0.3108]], "relaxed_in": "r²SCAN+U (U = 2.3 eV on Co)", "starting_structure": "a guess, made by putting other elements into another crystal's structure, with its cell estimated from like compounds, by learned potentials and a fit to DFT's volumes"}, "values": {"band_gap_eV": 0.0, "sizes_of_the_largest_moments_within_atomic_spheres_μB": {"Cm": 6.51, "Co": 2.27}}, "ground_state": {"method": "r²SCAN+U", "program": "dft", "energy_above_hull_meV_per_atom": 28, "band_gap_eV": 0.0, "band_gap_with_spin_orbit_eV": 0.0, "magnetic_order": "antiferromagnetic", "kind_of_order_is_decided_in_this_method": false}, "notes_on_the_results": {"notes": ["HSE06's state is the lower of two that were found with the d or f orbitals filled differently, by 48 meV per atom.", "The remaining notes are on the crystal's structure and ground state.", "The magnetic order is undecided, since the lowest states are too close to rank with confidence.", "The Co ions lie on a symmetry axis and, by a rough count from the net moment, may have their d level partly filled, and no run started from a Jahn–Teller distortion that alternates from ion to ion. So r²SCAN+U could have missed a gap that needs such a distortion, or an order of the orbitals or charges.", "The crystal comes out as a metal with its U, which suits insulators: a U favours moments, and an order of charges or orbitals that would open a gap can be missed."]}, "run_times": {"this_property": ["HSE06 single point with band energies, 4 runs (18 atoms, 36 k-points, bands at 7 k-points, spin-polarised): 6.5 to 17 min each on 32 vCPUs (Intel Xeon), summing to 44 min.", "PBEsol+U single point, 3 runs (18 atoms, 16 k-points, spin-polarised): 16 to 18 s each on 4 vCPUs (Intel Xeon), summing to 51 s.", "PBEsol+U search for the lowest filling of the orbitals (18 atoms, 16 k-points, spin-polarised, light settings): 11 min on 4 vCPUs (Intel Xeon).", "Together these used 24 vCPU-hours."]}}